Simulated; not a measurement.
{"property": "hyperfine couplings of a paramagnetic defect, as ESR and ENDOR would see them", "host": "wurtzite GaN", "formula": "GaN", "defect": "Sn on a site of Ga next to an interstitial F", "symbol": "Sn_Ga–F_i", "charge": 1, "spin_S": "1/2", "method": "Every coupling is calculated by DFT, and not measured, in the plane-wave PAW program VASP 6.6.1 (a patched build), with the tensors as in Szász, Hornos, Marsman and Gali (Phys. Rev. B 88, 075202). Each is under its method's name: the screened hybrid HSE06; DD-PBE0, an unscreened hybrid with a share of 1/ε∞ = 0.184 of exact exchange (with ε∞ from r²SCAN in our DFT code); the meta-GGA r²SCAN; or the GGA PBEsol. With less exact exchange a trapped carrier tends to spread further. The cell has 156 sites, on r²SCAN's lattice from our DFT code, with the Γ point alone, a cutoff of 405 eV and the PAW files F, Ga_d_GW, N and Sn_d_GW. The starting structure and the spin came from an earlier search over sites, shapes and spins, in r²SCAN and HSE06 in our DFT code. HSE06 relaxed it at that spin, aiming at forces under 0.05 eV/Å. Each method was then made self-consistent at that one structure and spin, from HSE06's orbitals. To show the one k-point's error, which is probably smaller in the hybrids, PBEsol was also run on a 2×2×2 Monkhorst–Pack mesh. The contact term includes VASP's perturbative term for the core's polarisation at F and N, which VASP finds with a GGA's potential in every method. It leaves out the frozen core's polarisation at Ga and Sn. The calculation is scalar-relativistic, with no spin–orbit coupling, and so has no g shift and no orbital term. It has no vibrations either. Nuclear spins, moments and abundances are from EasySpin's table, after Stone (IAEA INDC(NDS)-0658 and 0650).", "lab_check": "For nuclei other than transition-metal guests' own, the method passed its check against 73 measured couplings of 45 centres: HSE06's median error in a coupling's size was 7%, with 65 within 30%. DD-PBE0's was 7%, r²SCAN's 10% and PBEsol's 19%. HSE06's median error in 16 measured quadrupole couplings' sizes was 8%, and 58 of 71 centres had the point group of their source's model. Signs weren't checked, and many of the measured values were read from abstracts or from others' tables. Another 8 measured centres have no finished calculation.", "known_error": "In tests in HSE06 on a few centres, the largest coupling of the atom with the most spin changed by up to 7% in a cell twice as large (5 centres, in SiC, AlN, Si₃N₄ and HfO₂), by up to 3% with a higher cutoff and finer grids (9 centres), and by under 1% when relaxed further (10). In the first two of those tests, weaker couplings changed by up to 11% and 6%. All of those were at the Γ point. For five more centres in smaller cells of InGaZnO₄, In₂O₃ and ZnO, three of them at a mean-value point, the higher cutoff and finer grids changed none by over 4%. In narrower gaps the spin reaches further, and the errors are larger: for Se⁺ in Si, in PBEsol, 512 sites on a mesh changed the nearest Si's coupling by about 20%, and a weaker one by over a factor of two. Each PAW file was tested on a few small radicals or free ions, against all-electron X2C in PySCF in the same functional, with the coupling's operator by our own code. Each isotope below has VASP's error in a for the worst test with s-like spin, and for the worst with pure p or d spin, whose a comes from polarisation alone, where there was such a test. Those errors are percentages of the all-electron HSE06 value, and a positive one lies on the side away from zero. With p or d spin, much of r²SCAN's and PBEsol's difference from HSE06 in a is this error in the core's treatment, so b and the atoms' spins compare the functionals more fairly. The field gradients weren't tested in that way. Quadrupole couplings of B, Zn, Ga, Ge and In may be somewhat off. Searching 61 defects again, with three times the random moves, found a lower state at 7 of their 183 stable charges (4%).", "definitions": "Couplings are for H = S·A·I, with the state's whole spin S, and include the sign of the isotope's magnetic moment. The isotropic part a is the contact term. The axial part b is half of the dipolar principal value of largest size, so an axial tensor has a + 2b along its axis and a − b across it. At g = 2, 28.0 MHz splits a line by 1 mT. Vzz is the electric field gradient's principal value of largest size, and η is |Vxx − Vyy|/|Vzz|. In the methods other than HSE06, b and Vzz are from the principal values whose axes lie nearest to HSE06's. An atom's spin is the net spin, in electrons, of all the space that is nearer to it than to any other atom, so a vacancy's is shared among its neighbours. The parts by angular momentum are those within its PAW sphere, which misses much of a diffuse orbital and can take in some of a neighbour's. Places are in Å from the defect's middle. They and the axes are in the Cartesian frame of the primitive cell below. A small v is a vacancy.", "structure_in_HSE06": {"in_words": "One Sn lies on a 4-fold site of Ga, with 4 N at 2.05 to 2.07 Å and 1 F at 2.23 Å. One F lies between the sites, with 3 Ga at 1.90 to 2.45 Å, 4 N at 2.16 to 2.46 Å and 1 Sn at 2.23 Å. Those two atoms are 2.23 Å apart. Of the host's other atoms, these have drawn apart: Ga–N from 1.95 to 3.00 Å.", "atoms_as_element_x_y_z_spin": ["Sn -0.76 -0.68 -0.44 0.00", "F 0.76 0.68 0.44 0.06", "Ga 0.85 1.99 -0.93 0.00", "N 0.89 -1.68 -1.13 0.00", "N -2.43 -1.68 -1.12 0.00", "N -0.88 1.19 -1.29 0.00", "N -0.83 -0.77 1.62 0.00", "N 0.83 2.11 2.06 0.81", "Ga 2.46 -0.70 -0.44 0.00", "Ga -0.81 1.10 2.26 -0.01", "N 2.52 1.10 -1.24 0.00", "N 2.46 -0.76 1.54 0.00", "Ga 2.47 1.07 2.23 -0.01"]}, "spin_on_all_atoms_by_element": {"HSE06": {"F": 0.06, "Ga": -0.01, "N": 0.95, "Sn": 0.0}, "DD-PBE0": {"F": 0.06, "Ga": -0.01, "N": 0.94, "Sn": 0.0}, "r²SCAN": {"F": 0.06, "Ga": -0.01, "N": 0.95, "Sn": 0.0}, "PBEsol": {"F": 0.07, "Ga": 0.01, "N": 0.92, "Sn": 0.0}, "PBEsol on the mesh": {"F": 0.07, "Ga": 0.01, "N": 0.92, "Sn": 0.0}}, "isotopes": {"¹⁹F": {"I": "1/2", "γ/2π_MHz/T": 40.078, "natural_abundance_percent": 100.0, "tests_on_radicals": {"with s-like spin": {"all_electron_a_in_HSE06_MHz": 999, "VASP's_error_percent": {"HSE06": -1, "r²SCAN": 7, "PBEsol": 0}}, "with pure p spin": {"all_electron_a_in_HSE06_MHz": 153, "VASP's_error_percent": {"HSE06": 32, "r²SCAN": 205, "PBEsol": 59}}, "VASP's_error_in_b_in_HSE06_percent": 1}}, "¹¹⁹Sn": {"I": "1/2", "γ/2π_MHz/T": -15.966, "natural_abundance_percent": 8.59, "tests_on_radicals": {"with s-like spin": {"all_electron_a_in_HSE06_MHz": -4108, "VASP's_error_percent": {"HSE06": -2, "r²SCAN": -3, "PBEsol": 4}}, "with pure p spin": {"all_electron_a_in_HSE06_MHz": -1134, "VASP's_error_percent": {"HSE06": -9, "r²SCAN": -22, "PBEsol": 8}}, "VASP's_error_in_b_in_HSE06_percent": 0}}, "¹⁴N": {"I": "1", "γ/2π_MHz/T": 3.078, "Q_barn": 0.02044, "natural_abundance_percent": 99.632, "tests_on_radicals": {"with s-like spin": {"all_electron_a_in_HSE06_MHz": 127, "VASP's_error_percent": {"HSE06": 2, "r²SCAN": 13, "PBEsol": 5}}, "with pure p spin": {"all_electron_a_in_HSE06_MHz": 26.2, "VASP's_error_percent": {"HSE06": 6, "r²SCAN": 67, "PBEsol": 22}}, "VASP's_error_in_b_in_HSE06_percent": 3}}, "⁶⁹Ga": {"I": "3/2", "γ/2π_MHz/T": 10.248, "Q_barn": 0.171, "natural_abundance_percent": 60.108, "tests_on_radicals": {"with s-like spin": {"all_electron_a_in_HSE06_MHz": 1783, "VASP's_error_percent": {"HSE06": -1, "r²SCAN": -3, "PBEsol": 0}}, "with pure p spin": {"all_electron_a_in_HSE06_MHz": -310, "VASP's_error_percent": {"HSE06": 22, "r²SCAN": 31, "PBEsol": 5}}, "VASP's_error_in_b_in_HSE06_percent": -2}}}, "about_the_shells": "No symmetry was imposed on the runs. The approximate point group has those of the crystal's operations that keep the nearby atoms within 0.07 Å (0.2 Å in a flexible network, if its bonds match), and the main spins and their couplings within 15%, in HSE06 or on a mesh if one was run. Spins and tensors are averaged over it, since the supercell and its k-point often have less symmetry than the defect. Where they split like nuclei by more than that, the group found is too low. A shell is the nuclei of one element that lie about as far from the defect's middle and whose principal values match within about 5% of the largest, by symmetry or by chance. Its values are their mean, and its place, neighbours and axis are those of one of them. Only the defect's own atoms, those with the most spin and the most strongly coupled are given, and none that lies nearly as close to the defect's image in the next cell. The values are for one frozen structure, whose spin can be gathered on fewer atoms than ESR finds. A real centre that hops or tunnels between like distortions shows their average, and one on another of the host's sites may differ.", "approximate_point_group": "C1", "shells": [{"nucleus": "¹⁹F", "count": 1, "role": "the defect's own", "place_Å": "0.76 0.68 0.44", "from_the_nearest_atom_with_the_most_spin_Å": 2.16, "neighbours": "1 Ga at 1.90 Å, 1 N at 2.16 Å and 1 Sn at 2.23 Å", "spin_on_each_atom": {"HSE06": 0.061, "DD-PBE0": 0.063, "r²SCAN": 0.063, "PBEsol": 0.071, "PBEsol on the mesh": 0.072}, "spin_in_its_sphere_in_HSE06": {"s": 0.003, "p": 0.051}, "isotropic_a_MHz": {"HSE06": 325, "DD-PBE0": 313, "r²SCAN": 330, "PBEsol": 266, "PBEsol on the mesh": 266}, "core's_part_of_a_in_HSE06_MHz": -75.1, "axial_b_MHz": {"HSE06": 117, "DD-PBE0": 120, "r²SCAN": 121, "PBEsol": 130, "PBEsol on the mesh": 133}, "principal_values_in_HSE06_MHz": [559, 209, 207], "axis_of_b_in_HSE06": "0.01 0.79 0.62"}, {"nucleus": "¹¹⁹Sn", "count": 1, "role": "the defect's own", "place_Å": "-0.76 -0.68 -0.44", "from_the_nearest_atom_with_the_most_spin_Å": 4.08, "neighbours": "4 N at 2.05 to 2.07 Å and 1 F at 2.23 Å", "spin_on_each_atom": {"HSE06": 0.0, "DD-PBE0": 0.0, "r²SCAN": 0.0, "PBEsol": 0.001, "PBEsol on the mesh": 0.0}, "spin_in_its_sphere_in_HSE06": {"d": 0.001}, "isotropic_a_MHz": {"HSE06": 13.4, "DD-PBE0": 13.5, "r²SCAN": 15.9, "PBEsol": 10.8, "PBEsol on the mesh": 10.5}, "axial_b_MHz": {"HSE06": -1.04, "DD-PBE0": -1.12, "r²SCAN": -1.2, "PBEsol": -1.43, "PBEsol on the mesh": -1.12}, "principal_values_in_HSE06_MHz": [14.6, 14.3, 11.4], "axis_of_b_in_HSE06": "0.57 0.48 0.67"}, {"nucleus": "¹⁴N", "count": 1, "role": "the one with the most spin in HSE06", "place_Å": "0.83 2.11 2.07", "neighbours": "3 Ga at 1.89 to 1.95 Å and 1 F at 2.16 Å", "spin_on_each_atom": {"HSE06": 0.811, "DD-PBE0": 0.793, "r²SCAN": 0.791, "PBEsol": 0.708, "PBEsol on the mesh": 0.711}, "spin_in_its_sphere_in_HSE06": {"s": 0.022, "p": 0.543}, "isotropic_a_MHz": {"HSE06": 32.2, "DD-PBE0": 29.5, "r²SCAN": 58.2, "PBEsol": 23.9, "PBEsol on the mesh": 23.9}, "core's_part_of_a_in_HSE06_MHz": -40.0, "axial_b_MHz": {"HSE06": 39.1, "DD-PBE0": 38.5, "r²SCAN": 38.8, "PBEsol": 34.1, "PBEsol on the mesh": 34.2}, "principal_values_in_HSE06_MHz": [110, -7.0, -6.83], "axis_of_b_in_HSE06": "0.02 0.21 0.98", "quadrupole_coupling_eQVzz/h_MHz": {"HSE06": 4.08, "DD-PBE0": 3.98, "r²SCAN": 3.86, "PBEsol": 3.3, "PBEsol on the mesh": 3.32}, "η_in_HSE06": 0.06}, {"nucleus": "⁶⁹Ga", "count": 1, "place_Å": "0.82 4.00 2.20", "from_the_nearest_atom_with_the_most_spin_Å": 1.89, "neighbours": "4 N at 1.89 to 1.95 Å", "spin_on_each_atom": {"HSE06": -0.004, "DD-PBE0": -0.003, "r²SCAN": -0.005, "PBEsol": 0.0, "PBEsol on the mesh": 0.001}, "spin_in_its_sphere_in_HSE06": {"s": -0.006, "p": -0.01, "d": 0.011}, "isotropic_a_MHz": {"HSE06": -107, "DD-PBE0": -102, "r²SCAN": -109, "PBEsol": -88.6, "PBEsol on the mesh": -88.7}, "axial_b_MHz": {"HSE06": 2.26, "DD-PBE0": 2.3, "r²SCAN": 1.65, "PBEsol": 2.03, "PBEsol on the mesh": 2.09}, "principal_values_in_HSE06_MHz": [-110, -108, -102], "axis_of_b_in_HSE06": "-0.06 0.99 -0.15", "quadrupole_coupling_eQVzz/h_MHz": {"HSE06": 18.7, "DD-PBE0": 18.6, "r²SCAN": 18.3, "PBEsol": 18.5, "PBEsol on the mesh": 18.5}, "η_in_HSE06": 0.34}, {"nucleus": "⁶⁹Ga", "count": 1, "place_Å": "2.47 1.07 2.23", "from_the_nearest_atom_with_the_most_spin_Å": 1.95, "neighbours": "4 N at 1.94 to 1.95 Å", "spin_on_each_atom": {"HSE06": -0.007, "DD-PBE0": -0.006, "r²SCAN": -0.008, "PBEsol": -0.004, "PBEsol on the mesh": -0.004}, "spin_in_its_sphere_in_HSE06": {"s": -0.004, "p": -0.01, "d": 0.004}, "isotropic_a_MHz": {"HSE06": -76.5, "DD-PBE0": -72.3, "r²SCAN": -76.9, "PBEsol": -67.0, "PBEsol on the mesh": -64.8}, "axial_b_MHz": {"HSE06": -1.97, "DD-PBE0": -1.78, "r²SCAN": -2.43, "PBEsol": -1.54, "PBEsol on the mesh": -1.52}, "principal_values_in_HSE06_MHz": [-80.5, -75.4, -73.8], "axis_of_b_in_HSE06": "0.91 -0.41 0.04", "quadrupole_coupling_eQVzz/h_MHz": {"HSE06": 16.8, "DD-PBE0": 16.5, "r²SCAN": 16.2, "PBEsol": 15.0, "PBEsol on the mesh": 15.1}, "η_in_HSE06": 0.67}, {"nucleus": "⁶⁹Ga", "count": 1, "place_Å": "-0.82 1.10 2.26", "from_the_nearest_atom_with_the_most_spin_Å": 1.94, "neighbours": "4 N at 1.92 to 1.97 Å", "spin_on_each_atom": {"HSE06": -0.007, "DD-PBE0": -0.006, "r²SCAN": -0.008, "PBEsol": -0.004, "PBEsol on the mesh": -0.004}, "spin_in_its_sphere_in_HSE06": {"s": -0.004, "p": -0.01, "d": 0.004}, "isotropic_a_MHz": {"HSE06": -76.5, "DD-PBE0": -71.9, "r²SCAN": -76.0, "PBEsol": -65.6, "PBEsol on the mesh": -64.9}, "axial_b_MHz": {"HSE06": -1.95, "DD-PBE0": -1.74, "r²SCAN": -2.39, "PBEsol": -1.42, "PBEsol on the mesh": -1.4}, "principal_values_in_HSE06_MHz": [-80.3, -75.4, -73.6], "axis_of_b_in_HSE06": "0.91 0.42 -0.06", "quadrupole_coupling_eQVzz/h_MHz": {"HSE06": -16.3, "DD-PBE0": -16.1, "r²SCAN": -15.9, "PBEsol": -15.3, "PBEsol on the mesh": -15.2}, "η_in_HSE06": 0.76}, {"nucleus": "⁶⁹Ga", "count": 1, "place_Å": "0.82 2.02 4.74", "from_the_nearest_atom_with_the_most_spin_Å": 2.68, "neighbours": "4 N at 1.95 to 1.96 Å", "spin_on_each_atom": {"HSE06": -0.001, "DD-PBE0": -0.001, "r²SCAN": -0.003, "PBEsol": 0.0, "PBEsol on the mesh": 0.001}, "spin_in_its_sphere_in_HSE06": {"s": -0.002, "p": -0.005, "d": 0.002}, "isotropic_a_MHz": {"HSE06": -28.0, "DD-PBE0": -25.2, "r²SCAN": -28.4, "PBEsol": -15.0, "PBEsol on the mesh": -14.9}, "axial_b_MHz": {"HSE06": 0.75, "DD-PBE0": 0.75, "r²SCAN": 0.65, "PBEsol": 0.9, "PBEsol on the mesh": 0.93}, "principal_values_in_HSE06_MHz": [-29.3, -28.2, -26.5], "axis_of_b_in_HSE06": "0.05 0.42 0.91", "quadrupole_coupling_eQVzz/h_MHz": {"HSE06": -2.81, "DD-PBE0": -2.81, "r²SCAN": -2.89, "PBEsol": -2.84, "PBEsol on the mesh": -2.83}, "η_in_HSE06": 0.72}, {"nucleus": "¹⁴N", "count": 1, "place_Å": "0.82 3.89 4.15", "from_the_nearest_atom_with_the_most_spin_Å": 2.74, "neighbours": "4 Ga at 1.93 to 1.96 Å", "spin_on_each_atom": {"HSE06": 0.079, "DD-PBE0": 0.083, "r²SCAN": 0.087, "PBEsol": 0.102, "PBEsol on the mesh": 0.101}, "spin_in_its_sphere_in_HSE06": {"s": 0.006, "p": 0.057}, "isotropic_a_MHz": {"HSE06": 13.9, "DD-PBE0": 13.5, "r²SCAN": 15.8, "PBEsol": 12.6, "PBEsol on the mesh": 12.3}, "core's_part_of_a_in_HSE06_MHz": -4.14, "axial_b_MHz": {"HSE06": 4.31, "DD-PBE0": 4.51, "r²SCAN": 4.74, "PBEsol": 5.29, "PBEsol on the mesh": 5.22}, "principal_values_in_HSE06_MHz": [22.5, 9.68, 9.55], "axis_of_b_in_HSE06": "-0.01 0.61 0.79", "quadrupole_coupling_eQVzz/h_MHz": {"HSE06": 0.22, "DD-PBE0": 0.2, "r²SCAN": 0.2, "PBEsol": 0.18, "PBEsol on the mesh": 0.15}, "η_in_HSE06": 0.1}], "agreement_between_methods": {"about": "Each is against HSE06. The overlap is 1 − Σ|s − s′|/Σ(|s| + |s′|) over all atoms, and is 1 where their spins are the same. The counts and the mean are over the shells above that have a principal value of 5 MHz or more in HSE06, and the mean is of the changes' sizes, in the principal value whose axis lies nearest to that of HSE06's largest.", "DD-PBE0": {"overlap_of_the_atoms'_spins": 0.98, "shells_with_the_same_sign_of_a": "8 of 8", "same_strongest_shell": true, "mean_change_in_the_largest_principal_value_percent": 4}, "r²SCAN": {"overlap_of_the_atoms'_spins": 0.98, "shells_with_the_same_sign_of_a": "8 of 8", "same_strongest_shell": true, "mean_change_in_the_largest_principal_value_percent": 8}, "PBEsol": {"overlap_of_the_atoms'_spins": 0.9, "shells_with_the_same_sign_of_a": "8 of 8", "same_strongest_shell": true, "mean_change_in_the_largest_principal_value_percent": 16}}, "host_crystal": {"space_group": "P6_3mc", "primitive_cell_Å": ["3.1839 0.0000 0.0000", "-1.5920 2.7574 0.0000", "0.0000 0.0000 5.1846"], "supercell_matrix": [[3, -1, 1], [-2, -3, 2], [1, -2, -2]], "nearest_image_Å": 12.6}, "run_times": ["a rough start in PBEsol or PBEsol+U, an HSE06 relaxation, and the couplings in HSE06 and then in the three other methods, and in PBEsol on a mesh, in VASP (157 atoms): 11,832 s on 32 vCPUs (AMD EPYC)."]}